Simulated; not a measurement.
{"formula": "Y2O2S", "space_group": "P-3m1", "property": "point defect", "of": {"defect": "N on O's site"}, "method": {"name": "HSE06 supercell at one k-point, with the atoms held where r²SCAN left them after a search in PBEsol, and corrected for its size", "program": "VASP 6.6.1, with our DFT code for the band gap and the permittivities, and pydefect 0.10.1 for the correction"}, "notes": ["Charges from +3 to −1 were calculated, in a supercell of 60 atoms whose images lie 10.1 Å apart. There, at one mean-value k-point, away from Γ, VASP relaxed 17 defect structures with PBEsol, and then, with r²SCAN, the best at each charge that the defect held. A relaxation stops, often at its first step in the second functional, once it is predicted to gain under 4 meV more in the first or 8 meV in the second, and that gain is counted. One that runs out of steps may have up to 50 meV left. The size correction (after Kumagai and Oba) uses a static permittivity of 13.1 to 13.6 by axis.", "Only the nearest neighbours are listed, so longer bonds may be left out.", "The remaining notes are on the crystal's structure and ground state.", "The gap in r²SCAN is typically 20 to 30% too narrow, by our tests."], "caution": "Some of these results are doubtful; see the notes after them.", "structure": {"cell": {"a": 3.792, "c": 6.6}, "sites": [["Y", "2d", "1/3", "2/3", 0.2831], ["O", "2d", "1/3", "2/3", 0.6292], ["S", "1a", 0, 0, 0]], "relaxed_in": "r²SCAN", "starting_structure": "a calculated one from the Materials Project"}, "values": {"host_band_gap_eV": 4.14, "stable_charges": [2, 1, 0, -1], "transition_levels": [{"charges": "+2/+1", "above_valence_band_eV": 0.77, "below_conduction_band_eV": 3.37}, {"charges": "+1/0", "above_valence_band_eV": 0.89, "below_conduction_band_eV": 3.25}, {"charges": "0/-1", "above_valence_band_eV": 1.13, "below_conduction_band_eV": 3.01}]}, "ground_state": {"method": "r²SCAN", "program": "our DFT code", "energy_above_hull_meV_per_atom": 0, "magnetic_order": "none"}, "notes_on_the_results": {"notes": ["VASP then ran HSE06 on five of the defect's structures and on the perfect cell, with the atoms held. Those are the states that were stable in r²SCAN or might become so, and the hybrid hasn't tested any other charge. The valence-band top is the perfect cell's highest level, moved by r²SCAN's step from its k-point to the true top, and the gap of 4.1 eV is HSE06's by our DFT code.", "As the Fermi level rises through the gap, the defect's charge goes from +2 to +1, then 0, then −1. (+2/+1) lies 0.77 eV above the valence-band top and 3.37 eV below the conduction-band bottom. (+1/0) lies 0.89 eV above the valence-band top and 3.25 eV below the conduction-band bottom. (0/−1) lies 1.13 eV above the valence-band top and 3.01 eV below the conduction-band bottom.", "Counting from the valence-band top, the study from r²SCAN's energies, in the same gap, has (+2/0) at 0.70 eV; (0/−1) at 1.17 eV.", "At a charge of −1, it has 4 Y at 2.22 Å, where O had 4 Y at 2.27 Å. At a charge of 0, with one unpaired electron and 67% of the atoms' spin on one N, it has 4 Y at 2.31 to 2.38 Å and 3 O at 2.81 Å, where O had 4 Y at 2.27 Å and 3 O at 2.78 Å. At a charge of +1, it has 1 S at 1.82 Å and 2 Y at 2.26 Å, where O had 4 Y at 2.27 Å (of which 2 Y are now 2.59 to 2.88 Å away), and lies 0.7 Å off the site, and one S atom has moved 0.8 Å towards the defect's site. At a charge of +2, with one unpaired electron and 67% of the atoms' spin on one N, it has 1 S at 1.69 Å and 2 Y at 2.26 Å, where O had 4 Y at 2.27 Å (of which 2 Y are now 3.07 to 3.45 Å away), and lies 1.2 Å off the site.", "The charges +1 and 0 are stable by 0.12 eV at most, which is within this method's error, so they may not all be stable. HSE06 often makes so wide a gap too narrow, by a few tenths of an eV or, in the widest, by over 2 eV, so levels may lie further from one edge or both than is given, and one just inside the true gap may be missed."], "on_the_method": {"known_error": "Only two deep acceptors' levels were checked, which were 0.06 and 0.13 eV deeper than measured."}}, "run_times": {"this_property": ["Our DFT code, r²SCAN single point (5 atoms, 144 k-points): 5 s on 4 vCPUs (Intel Xeon).", "Our DFT code, HSE06 single point with band energies (5 atoms, 75 k-points, bands at 3 k-points): 10 s on 16 vCPUs (AMD EPYC).", "Our DFT code, r²SCAN single point with band energies (5 atoms, 288 k-points, bands at 4 k-points): 6 s on 4 vCPUs (AMD EPYC).", "Our DFT code, r²SCAN DFPT Γ-point phonons, permittivity and Born charges with their ground state (5 atoms, 144 k-points, further k-points of its own for the field's response): 19 s on 4 vCPUs (AMD EPYC).", "pydefect, finite-size charge corrections, 22 runs: 2 to 3 s each on 4 vCPUs, summing to 49 s.", "Its runs, timed or not, include those on the perfect crystal, and the semilocal search for the defect's structures."]}}